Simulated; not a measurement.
{"material": "amorphous Si oxynitride with 37% N", "nominal_atomic_percent": {"N": 23.23, "O": 39.56, "Si": 37.21}, "how_its_cells_were_made": "The learned potential PET-MAD-S 1.6 cooled 6 melts of about 100 atoms (starting temperature 3900 to 4300 K) at 85 to 94 K/ps, with its pressure corrected to DFT's, to 45% of their starting temperature, and then to 300 K in a few ps. VASP, in r²SCAN+rVV10 without spin, then relaxed each glass's atoms and volume at 0 K. Springs kept the hot anions from pairing. So fast a quench leaves more disorder than a real glass has, and the composition may really crystallise or unmix.", "cells": 6, "density": {"method": "The volume that VASP's r²SCAN+rVV10 gave after the learned potential's quench.", "known_error": "It was 4% from the measured density (root mean square) in 45 oxide glasses and dense films.", "g_per_cm3": 2.62}, "thermal_conductivity": {"method": "Calculated by the harmonic theory of Allen and Feldman, in r²SCAN+rVV10 without spin, by our plane-wave PAW DFT code. That relaxed each cell's atoms again at its volume, to 0.003 eV/Å, and found its force constants by perturbation theory, at 500 eV and Γ. They were interpolated to 4×4×4 wavevectors, with the long-ranged forces of the Born charges. A mode's diffusivity sums its couplings to the others by the heat flux, and we gave that sum's delta function a Gaussian's standard deviation of 1.6 to 1.7 meV, which is four spacings of the lower half of the modes. The modes have Bose–Einstein statistics, and the structure is frozen at every temperature. Anharmonicity, the long free paths of sound waves, any electrons' heat and a film's interfaces are left out.", "known_error": "It usually reads low, and it failed its check on films. For about 55 bulk oxide glasses at room temperature, it gave a median 0.8 of the measured value, and 0.65 to 1.1 for eight in ten. About a quarter of those were measured as diffusivities, which we multiplied by our own heat capacities. For 19 oxide and nitride films the median was 0.8 too, but that range was 0.5 to 1.6, and it predicted the changes between one laboratory's films no better than assuming none. In–Zn and In–Ga–Zn oxides read 0.45 to 0.75, and no oxide of Hf or Zr could be checked. Other temperatures are nearly unchecked, and the cold values can be much lower still, as Si₃N₄'s was at 100 K.", "numerical_tests": "In tests on three to fourteen oxide cells each, other k-points, a higher cutoff or HSE06 moved the value at 300 K by under 2%. Twice the atoms moved Al₂O₃'s by 2%, and SiO₂'s by −1 ± 8%. VASP's force constants, with our own sum, agreed within 3% in two cells.", "cautions": ["Some of these results are doubtful; see the notes after them."], "at_300_k_w_per_m_k": 1.05, "its_standard_error_over_the_cells": 0.03, "by_cell_at_300_k_w_per_m_k": {"1": 1.11, "2": 1.07, "3": 1.06, "4": 1.12, "5": 0.93, "6": 1.01}, "thermal_diffusivity_at_300_k_mm2_per_s": 0.562, "by_temperature_w_per_m_k": {"100 K": 0.438, "150 K": 0.664, "200 K": 0.832, "250 K": 0.957, "300 K": 1.05, "400 K": 1.18, "500 K": 1.26, "600 K": 1.32}, "notes_on_the_results": {"cautions": ["In cell 1, halving or doubling the Gaussian changes the value at 100 K by 11%."]}}, "minimum_thermal_conductivity": {"method": "Cahill and Pohl's formula, for comparison, with the speeds of sound from Voigt's averages of VASP's r²SCAN+rVV10 elastic constants. For those a learned potential proposed how the ions follow a strain.", "known_error": "For about 75 oxides and nitrides, the value at 300 K was a median 1.0 times the measured one, and 0.7 to 1.6 for eight in ten. Such cells' Young's moduli average about a fifth under the measured ones, so the speeds are probably a tenth low.", "longitudinal_and_transverse_speeds_km_per_s": [7.67, 4.5], "at_300_k_w_per_m_k": 1.3, "at_high_temperature_w_per_m_k": 1.7}, "thermodynamics": {"method": "Our harmonic sums over the same r²SCAN+rVV10 modes of our DFT code, at constant volume.", "known_error": "They weren't checked against measurements. They leave out anharmonicity, expansion, the glass transition and the configurational entropy.", "heat_capacity_j_per_g_k": {"100 K": 0.212, "150 K": 0.364, "200 K": 0.498, "250 K": 0.615, "300 K": 0.713, "400 K": 0.864, "500 K": 0.965, "600 K": 1.03}, "vibrational_entropy_at_300_k_j_per_k_and_mole_of_atoms": 12.0, "zero_point_energy_mev_per_atom": 107.0}, "vibrations": {"method": "Our sums over the same harmonic r²SCAN+rVV10 modes and Allen–Feldman diffusivities of our DFT code, with the cells pooled. A participation ratio is 1 where all atoms share a mode's energy equally.", "known_error": "They weren't checked against measurements. In four cells of various glasses, VASP's wavenumbers agreed within about 5 cm⁻¹ (root mean square). So small a cell describes the lowest band poorly, and overstates a localised mode's participation ratio.", "columns": ["per cent of the modes", "their mean diffusivity in mm²/s", "per cent of the conductivity at 300 K", "their mean participation ratio at Γ", "per cent of the infrared intensity at Γ, by the Born charges of every cell"], "by_wavenumber_per_cm": {"0 to 100": [2.8, 1.226, 10.5, 0.36, 0.1], "100 to 200": [9.7, 0.821, 23.5, 0.48, 0.3], "200 to 300": [12.1, 0.677, 22.6, 0.48, 1.1], "300 to 400": [13.3, 0.551, 18.2, 0.49, 3.9], "400 to 500": [11.7, 0.433, 10.9, 0.46, 7.5], "500 to 600": [6.9, 0.379, 4.7, 0.4, 4.8], "600 to 700": [6.6, 0.353, 3.4, 0.35, 4.1], "700 to 800": [7.9, 0.26, 2.4, 0.32, 8.6], "800 to 900": [7.5, 0.185, 1.3, 0.23, 17.4], "900 to 1000": [7.1, 0.178, 0.9, 0.17, 21.6], "1000 to 1100": [6.8, 0.24, 0.9, 0.19, 17.8], "1100 to 1200": [5.1, 0.26, 0.5, 0.15, 8.8], "1200 to 1300": [2.1, 0.187, 0.1, 0.07, 3.3], "1300 to 1400": [0.3, 0.082, 0.0, 0.03, 0.8]}}, "dielectric_response": {"method": "Perturbation theory in r²SCAN+rVV10 by our DFT code, on a shifted 2×2×2 mesh, with the ions' part from the harmonic modes at Γ. One soft mode can dominate that part in a cell, so these are medians over every cell.", "known_error": "These weren't themselves checked against measurements. In 356 oxide cells both constants were a median 2% above those of a method in VASP, whose static constant erred by about 25% against measured oxides. That one was 1.6 to 1.8 times too high for five of nine films with much La or Zr, and only 0.4 to 0.6 of the four highest measured constants, those of Nb₂O₅, SrTa₂O₆, LaLuO₃ and a bismuth borate.", "electronic_dielectric_constant": 2.88, "static_dielectric_constant": 5.67, "mean_born_charges_e": {"N": -2.11, "O": -1.77, "Si": 3.2}}, "run_times": ["r²SCAN+rVV10 relaxation, perturbation theory with a field and Allen–Feldman sums in our DFT code, 6 runs (97 to 102 atoms): 330 to 438 s each on 16 vCPUs (AMD EPYC)."]}